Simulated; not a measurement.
{"formula": "HgCdO2", "space_group": "C2/m", "property": "point defect", "of": {"defect": "Cd vacancy"}, "method": {"name": "r²SCAN supercell at one k-point, searched from several starting structures in PBEsol, corrected for its size, and set against HSE06's band edges", "program": "VASP 6.6.1, with our DFT code for the band edges and the permittivity, and pydefect 0.10.1 for the correction", "known_error": "This sort of defect wasn't checked systematically, but donors' levels deeper than 0.1 eV were 0.4 eV from measured ones on average, and anion vacancies' 0.6 eV; formation energies were 0.5 eV off for Schottky and Frenkel pairs, nearly all in halides, and a like calculation of neutral oxygen vacancies was 0.8 eV off."}, "notes": ["Charges from +4 to −2 were calculated, in a supercell of 64 atoms whose images lie 10.5 Å apart. There, at one mean-value k-point, away from Γ, VASP relaxed 34 defect structures with PBEsol, and then, with r²SCAN, the best at each charge that the defect held. A relaxation stops, often at its first step in the second functional, once it is predicted to gain under 4 meV more in the first or 8 meV in the second, and that gain is counted. One that runs out of steps may have up to 50 meV left. The size correction (after Kumagai and Oba) uses a static permittivity of 7.7 to 10.9 by axis.", "The remaining notes are on the crystal's structure and ground state.", "The gap of an oxide of Zn, Cd, In or tetravalent Sn in r²SCAN is often half the real one."], "caution": "Some of these results are doubtful; see the notes after them.", "structure": {"cell": {"a": 6.036, "b": 3.473, "c": 6.241, "beta": 99.71}, "sites": [["Hg", "2a", 0, 0, 0], ["Cd", "2d", 0, 0.5, 0.5], ["O", "4i", 0.1336, 0, 0.3123]], "relaxed_in": "r²SCAN", "starting_structure": "a calculated one from the Materials Project"}, "values": {"host_band_gap_eV": 1.93, "stable_charges": [2, 0, -2], "further_charges_may_be_stable": true, "transition_levels": [{"charges": "+2/0", "above_valence_band_eV": 0.31, "below_conduction_band_eV": 1.62}, {"charges": "0/-2", "above_valence_band_eV": 0.72, "below_conduction_band_eV": 1.21}], "formation_energy_with_fermi_level_at_valence_band_top_eV": {"+2": 4.21, "+1": 5.34, "0": 4.83, "-2": 6.27}, "formation_energy_with_fermi_level_in_mid_gap_eV": 4.34, "growth_for_these_energies": {"chemical_potentials_from_elements_at_0_K_eV": {"Cd": -1.61}, "in_equilibrium_with": ["elemental Hg", "solid CdO from the Materials Project"]}}, "ground_state": {"method": "r²SCAN", "program": "our DFT code", "energy_above_hull_meV_per_atom": 0, "magnetic_order": "none"}, "notes_on_the_results": {"notes": ["The perfect crystal gains by a distortion that a defect or a carrier set off in the larger supercell, so it is probably unstable at 0 K, and these numbers are for the undistorted form.", "Aligned by the mean electrostatic potential, HSE06's valence-band top lies 0.70 eV below r²SCAN's, and its conduction-band bottom 0.30 eV above r²SCAN's, whose gap is 0.93 eV with the supercell's settings. These values leave out spin–orbit coupling, which widens the ground state's gap by 0.04 eV. Unless it is said below, a deep level stays put while those edges move, so its depth changes by that edge's shift.", "With r²SCAN, VASP also ran the states that are stable or nearly so in a larger supercell, of 128 atoms whose images lie 13.9 Å apart, but at a charge of +2, a distortion arises there by which the perfect crystal itself gains 0.09 eV. In that cell the formation energy differs from the first cell's by roughly 0.0 eV at a charge of −2, 0.0 eV at a charge of 0, 0.0 eV at a charge of +2 and +0.1 eV at a charge of +1. That includes the effect of the cell's size, and where a state distorts the crystal, it is counted from the perfect crystal with that distortion. All these states keep the first cell's energies, which are less sure than usual, and the undistorted crystal is probably unstable at 0 K.", "The level (+2/0) takes more than one electron at once (negative U), and there the charge +1 lies 0.82 eV higher. The level (0/−2) takes more than one electron at once (negative U), and there the charge −1 lies 0.37 eV higher with its hole self-trapped (and its self-interaction taken out).", "At a charge of −2, its 6 nearest O (at first 2.32 Å away) move by 0.1 to 0.4 Å outwards. At a charge of 0, one O atom nearby moves 2.0 Å, and then has 1 O at 1.50 Å. At a charge of +2, one O atom nearby moves 2.3 Å, into the empty site, and then has 2 O at 1.45 Å.", "By these energies the crystal can't form from O₂ at 1000 K and 1 bar (−1.10 eV for O), so the growth that needs the least of that gas is taken, whether or not it is the best.", "The following capture's numbers are only for information, and aren't settled, since one of its two states is never stable. At a charge of −1 the defect can capture an electron from the conduction-band bottom, which frees 1.58 eV. The atoms then move, by 3.4 amu^½ Å in mass-weighted distance, and give 1.00 eV to phonons, so the emission peaks at 0.58 eV. Of that relaxation, 0.23 eV is the correction for the cell's size, mostly for the ions' polarisation beyond it. The motion and its forces are only those within the cell. By the forces that set off that motion, the phonons' mean energy is 57 meV, and so the Huang–Rhys factor is 18. That makes the band 0.56 eV wide at half its height in the cold, and 0.63 eV at 300 K. The two states' parabolas cross 0.08 eV up, which is the classical barrier to capture without light. Any error in HSE06's gap passes into these energies. This capture is at the level (−1/−2), 0.35 eV above the valence-band top and 1.58 eV below the conduction-band bottom. That isn't among the levels above, since the state at a charge of −1 misses being stable by 0.37 eV where it comes nearest. In that state the hole traps itself. 66% of its orbital is on one O, with 6% on one Hg nearby. The O's bond to Hg, of 1.96 Å, lengthens by 0.10 Å, and its 2 bonds to Cd, of 2.23 Å, lengthen by 0.21 Å.", "At a charge of +2 at least one starting structure didn't settle, or rearranged the whole cell, and is left out. At a charge of 0 or above, the vacancy's holes can bond the anions around it in many ways. So further starting structures brought those anions together, or moved one towards the empty site. The most promising new structures, if any, were also relaxed in r²SCAN, and count where it finds them clearly lower. A still lower one isn't ruled out.", "With the Fermi level at the valence-band top, Hg on Cd's site and a distant vacancy of Hg together cost 3.3 eV less, so there this vacancy may turn into such a pair.", "With the Fermi level at the valence-band top, the formation energy is 5.92 eV at a charge of −1. By these runs that charge is never stable.", "The level (+2/0) lies inside r²SCAN's own valence band, and would leave the gap if it moved with that edge to HSE06's. Only the nearest neighbours are listed, so longer bonds may be left out."]}, "run_times": {"this_property": ["Our DFT code, r²SCAN single point (4 atoms, 147 k-points): 7 s on 4 vCPUs (AMD EPYC).", "Our DFT code, HSE06 single point (4 atoms, 256 k-points): 23 s on 16 vCPUs (AMD EPYC).", "Our DFT code, r²SCAN single point with band energies (4 atoms, 288 k-points, bands at 4 k-points): 6 s on 4 vCPUs (AMD EPYC).", "Our DFT code, r²SCAN DFPT Γ-point phonons, permittivity and Born charges with their ground state (4 atoms, 324 k-points, further k-points of its own for the field's response): 33 s on 16 vCPUs (Intel Xeon).", "pydefect, finite-size charge corrections, 36 runs: 2 to 7 s each on 4 vCPUs, summing to 95 s.", "Its runs, timed or not, include those on the perfect crystal, and any on an element, but not those behind its hull of competing phases."]}}